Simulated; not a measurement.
{"formula": "Hf2ON2", "space_group": "P1", "property": "Bader charges", "method": {"name": "r²SCAN, with Bader's analysis of the density", "program": "our DFT code", "known_error": "In our tests on over 100 crystals, our DFT code's and VASP's mean charges of an element differed by 0.01 e in the median, and by about 0.3 e at most, in perchlorates, where our DFT code's match a calculation with all the electrons."}, "notes": ["Sites are numbered by element in the order of the structure's list, and are given only where an element's atoms differ by 0.05 e or more.", "A Bader charge is not an oxidation state: in a salt it's usually smaller, and in an alloy it also counts how the atoms share the space.", "Our own script averages the atoms' charges, and gives any maximum of the density on a bond between two like atoms of a non-metal or metalloid to those atoms.", "The values leave out spin–orbit coupling.", "The remaining notes are on the crystal's structure and ground state.", "The gap in r²SCAN is typically 20 to 30% too narrow, by our tests."], "values": {"mean_charges_e": {"Hf": 2.51, "O": -1.42, "N": -1.8}, "charges_of_unlike_sites_e": {"Hf1": 2.48, "Hf2": 2.56, "Hf3": 2.49, "Hf4": 2.49, "Hf5": 2.52, "Hf6": 2.51, "Hf7": 2.51, "Hf8": 2.5, "Hf9": 2.53, "Hf10": 2.49, "Hf11": 2.48, "Hf12": 2.51, "Hf13": 2.5, "Hf14": 2.5, "Hf15": 2.55, "Hf16": 2.57}, "mean_basin_volumes_Å3": {"Hf": 10.7, "O": 13.0, "N": 14.5}}, "structure": {"cell": {"a": 8.697, "b": 8.702, "c": 8.706, "alpha": 109.49, "beta": 109.45, "gamma": 109.38}, "sites": [["Hf", "1a", 0, 0, 0], ["Hf", "1a", 0.0023, 0.4956, 0.5112], ["Hf", "1a", 0.0322, 0.2481, 0.7207], ["Hf", "1a", 0.2203, 0.46, 0.1815], ["Hf", "1a", 0.243, 0.7064, 0.974], ["Hf", "1a", 0.2642, 0.2224, 0.4714], ["Hf", "1a", 0.2854, 0.9598, 0.7561], ["Hf", "1a", 0.4551, 0.1708, 0.2115], ["Hf", "1a", 0.4977, 0.4266, 0.938], ["Hf", "1a", 0.5023, 0.9247, 0.4422], ["Hf", "1a", 0.5427, 0.7409, 0.7184], ["Hf", "1a", 0.7158, 0.4583, 0.6854], ["Hf", "1a", 0.7402, 0.192, 0.9618], ["Hf", "1a", 0.7535, 0.7219, 0.4807], ["Hf", "1a", 0.7946, 0.9717, 0.2616], ["Hf", "1a", 0.9758, 0.6775, 0.2289], ["O", "1a", 0.0224, 0.9357, 0.2371], ["O", "1a", 0.2387, 0.1627, 0.6969], ["O", "1a", 0.2841, 0.6959, 0.73], ["O", "1a", 0.5255, 0.9452, 0.1945], ["O", "1a", 0.7107, 0.6779, 0.193], ["O", "1a", 0.721, 0.4366, 0.4241], ["O", "1a", 0.7698, 0.4561, 0.9414], ["O", "1a", 0.986, 0.4379, 0.2406], ["N", "1a", 0.0151, 0.2475, 0.4546], ["N", "1a", 0.0264, 0.7547, 0.5018], ["N", "1a", 0.2094, 0.9355, 0.9593], ["N", "1a", 0.2148, 0.7234, 0.2085], ["N", "1a", 0.2606, 0.2531, 0.2426], ["N", "1a", 0.3019, 0.4855, 0.9837], ["N", "1a", 0.4771, 0.4812, 0.7123], ["N", "1a", 0.4802, 0.6604, 0.4343], ["N", "1a", 0.4943, 0.1784, 0.4803], ["N", "1a", 0.5098, 0.9805, 0.6984], ["N", "1a", 0.5283, 0.2309, 0.0206], ["N", "1a", 0.7406, 0.972, 0.0077], ["N", "1a", 0.785, 0.981, 0.5118], ["N", "1a", 0.7986, 0.7427, 0.7401], ["N", "1a", 0.9754, 0.1991, 0.9232], ["N", "1a", 0.9797, 0.4746, 0.7436]], "relaxed_in": "r²SCAN", "starting_structure": "a calculated one from the Materials Project"}, "ground_state": {"method": "r²SCAN", "program": "our DFT code", "energy_above_hull_meV_per_atom": 1, "magnetic_order": "none"}, "run_times": {"this_property": ["Our DFT code, r²SCAN single point with Bader charges (40 atoms, 96 k-points): 1.9 min on 16 vCPUs (AMD EPYC)."]}}